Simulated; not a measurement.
{"formula": "Nb12VSn3", "space_group": "Pmmm", "property": "electric field gradients and quadrupole couplings", "method": {"name": "r²SCAN", "program": "dft", "known_error": "In our tests on 74 crystals, none a known magnet or with a U, 83 quadrupole couplings lay typically 10% from the measured ones, but small ones can be far off, and in four salts with nearly degenerate d orbitals Fe's Mössbauer splittings were mostly 1.6 to 3 times too large."}, "notes": ["The gradients are for atoms at rest. Vzz is the tensor's principal value of largest size. A coupling is the size of eQVzz/h, for the isotope's tabulated quadrupole moment Q (Stone, IAEA, INDC(NDS)-0833, 2021). A site's number counts its element's sites in the structure's order.", "Spin–orbit coupling is left out, which can move the gradients at and beside Sn. In our tests it moved some heavy elements' by next to nothing, and Bi's in Bi₂Se₃ by over half.", "The gradients are those of the magnetic state, whose order, uneven filling of the orbitals or slight distortion can give a site a gradient or an asymmetry that the structure's symmetry forbids. Where it makes a site's atoms differ, the largest is given. An NQR line leaves out the hyperfine field of that order, which would split it.", "The remaining notes are on the crystal's structure and ground state.", "r²SCAN can give a metal moments that are too large, or that the real one lacks, and can choose the wrong order."], "caution": "Some of these results are doubtful; see the notes after them.", "values": {"sites": {"Nb1": {"Vzz_1e21_V_per_m2": 9.85, "asymmetry": 0.91, "Vzz_axis": "along a (towards a neighbouring Nb)", "isotope": "93Nb", "quadrupole_coupling_size_MHz": 76.2, "highest_NQR_line_MHz": 11.8}, "Nb2": {"Vzz_1e21_V_per_m2": 8.2, "asymmetry": 0.28, "Vzz_axis": "along a (towards a neighbouring Nb)", "isotope": "93Nb", "quadrupole_coupling_size_MHz": 63.4, "highest_NQR_line_MHz": 10.5}, "Nb3": {"Vzz_1e21_V_per_m2": 14.5, "asymmetry": 0.7, "Vzz_axis": "along c (towards a neighbouring Nb)", "isotope": "93Nb", "quadrupole_coupling_size_MHz": 112, "highest_NQR_line_MHz": 17.9}, "Nb4": {"Vzz_1e21_V_per_m2": 2.55, "asymmetry": 0.64, "Vzz_axis": "along c (towards a neighbouring Nb)", "isotope": "93Nb", "quadrupole_coupling_size_MHz": 19.8, "highest_NQR_line_MHz": 3.18}, "Nb5": {"Vzz_1e21_V_per_m2": 8.65, "asymmetry": 0.41, "Vzz_axis": "towards a neighbouring Nb", "isotope": "93Nb", "quadrupole_coupling_size_MHz": 66.9, "highest_NQR_line_MHz": 11.0}, "V": {"Vzz_1e21_V_per_m2": -0.49, "asymmetry": 0.54, "isotope": "51V", "quadrupole_coupling_size_MHz": 0.62, "highest_NQR_line_MHz": 0.129}, "Sn1": {"Vzz_1e21_V_per_m2": 2.38, "asymmetry": 0.82}, "Sn2": {"Vzz_1e21_V_per_m2": 0.31, "asymmetry": 0.78}}}, "structure": {"cell": {"a": 5.261, "b": 5.28, "c": 10.53}, "sites": [["Nb", "2i", 0.2605, 0, 0], ["Nb", "2j", 0.2486, 0, 0.5], ["Nb", "2r", 0, 0.5, 0.1178], ["Nb", "2r", 0, 0.5, 0.3717], ["Nb", "4v", 0.5, 0.258, 0.2421], ["V", "1f", 0.5, 0.5, 0], ["Sn", "1h", 0.5, 0.5, 0.5], ["Sn", "2q", 0, 0, 0.2495]], "relaxed_in": "r²SCAN", "starting_structure": "a calculated one from the Alexandria database"}, "ground_state": {"method": "r²SCAN", "program": "dft", "energy_above_hull_meV_per_atom": 0, "magnetic_order": "ferrimagnetic"}, "notes_on_the_results": {"notes": ["By Löwdin's projections, Nb1's d orbitals hold 4.38 electrons, and dxy + dx²−y² − (dxz + dyz)/2 − dz² is −0.16, with z along the axis of Vzz; Nb3's d orbitals hold 4.40 electrons, and dxy + dx²−y² − (dxz + dyz)/2 − dz² is −0.17, with z along the axis of Vzz; Nb5's d orbitals hold 4.39 electrons, and dxy + dx²−y² − (dxz + dyz)/2 − dz² is −0.10, with z along the axis of Vzz. These counts move charge from anions to cations, so they compare only between sites with like neighbours, and to about 0.03 electron. A positive imbalance makes Vzz more positive, but uneven p orbitals, which aren't counted, often outweigh it.", "At V, Sn1 and Sn2, a coarser mesh of k-points may change the gradient by up to a quarter, or by 0.04 × 10²¹ V/m² where it is small.", "Where the asymmetry is near 1, Vzz's sign and axis say little."]}, "run_times": {"this_property": ["r²SCAN single point with electric field gradients, 2 runs (16 atoms, spin-polarised): 92 s (294 k-points) and 2.8 min (648 k-points) on 16 vCPUs (AMD EPYC).", "r²SCAN single point (16 atoms, 320 k-points, spin-polarised): 99 s on 16 vCPUs (AMD EPYC).", "Together these used 96 vCPU-minutes."]}}